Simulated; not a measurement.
{"formula": "Ba3Zr2S6", "space_group": "R-3c", "property": "electric field gradients and quadrupole couplings", "method": {"name": "r²SCAN+rVV10", "program": "dft", "known_error": "In our tests on 74 crystals, 83 quadrupole couplings of various elements lay typically 10% from the measured ones, and within 25% four times in five, though small ones can be far off."}, "notes": ["The gradients are for atoms at rest. Vzz is the tensor's principal value of largest size. A coupling is the size of eQVzz/h, for the isotope's tabulated quadrupole moment Q (Stone, IAEA, INDC(NDS)-0833, 2021). A site's number counts its element's sites in the structure's order."], "caution": "Some of these results are doubtful; see the notes after them.", "structure": {"cell": {"a": 12.122, "c": 13.185}, "sites": [["Ba", "18e", 0.3803, 0, 0.25], ["Zr", "6a", 0, 0, 0.25], ["Zr", "6b", 0, 0, 0], ["S", "36f", 0.0261, 0.1788, 0.3794]], "relaxed_in": "r²SCAN+rVV10", "starting_structure": "a guess, made by putting other elements into another crystal's structure, and relaxing or resizing it with learned potentials"}, "values": {"sites": {"Ba": {"Vzz_1e21_V_per_m2": 4.77, "asymmetry": 0.01, "isotope": "137Ba", "quadrupole_coupling_size_MHz": 27.2, "highest_NQR_line_MHz": 13.6}, "Zr1": {"Vzz_1e21_V_per_m2": -14.1, "asymmetry": 0.0, "isotope": "91Zr", "quadrupole_coupling_size_MHz": 60.1, "highest_NQR_line_MHz": 18.0}, "Zr2": {"Vzz_1e21_V_per_m2": -7.18, "asymmetry": 0.0, "isotope": "91Zr", "quadrupole_coupling_size_MHz": 30.5, "highest_NQR_line_MHz": 9.16}, "S": {"Vzz_1e21_V_per_m2": -1.99, "asymmetry": 0.54, "Vzz_axis": "towards a neighbouring Zr", "isotope": "33S", "quadrupole_coupling_size_MHz": 3.34, "highest_NQR_line_MHz": 1.75}}}, "ground_state": {"method": "r²SCAN+rVV10", "program": "dft", "energy_above_hull_meV_per_atom": 0, "magnetic_order": "none"}, "notes_on_the_results": {"notes": ["By Löwdin's projections, S's p orbital along the axis of Vzz holds 1.59 electrons, and the two across it 1.58 each on average. These counts move charge from anions to cations, so they compare only between sites with like neighbours, and to about 0.03 electron. In our tests an imbalance of under 0.2 electron followed the gradient poorly.", "At Ba, Zr1 and Zr2, a coarser mesh of k-points may change the gradient by up to a quarter, or by 0.04 × 10²¹ V/m² where it is small."]}, "run_times": {"this_property": ["r²SCAN+rVV10 single point with electric field gradients, 2 runs (22 atoms): 16 s (160 k-points) and 24 s (500 k-points) on 16 vCPUs (AMD EPYC).", "r²SCAN+rVV10 single point (22 atoms, 160 k-points): 23 s on 16 vCPUs (AMD EPYC).", "Together these used 17 vCPU-minutes."]}}